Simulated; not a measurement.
{"formula": "Y3InO6", "space_group": "R-3", "property": "refractive index and optical absorption", "method": {"name": "r²SCAN by independent particles, moved to HSE06's gap, without excitons, local fields, phonons or spin–orbit coupling", "program": "dft", "known_error": "In our tests on 54 crystals with direct gaps over 1.2 eV, it missed the refractive index measured below the gap by 3% on average, while Abbe numbers were about a quarter too high, and absorption near the edge was often only half the measured."}, "notes": ["The remaining notes are on the crystal's structure and ground state.", "The gap in r²SCAN is typically 20 to 30% too narrow, by our tests."], "caution": "The crystal's structure or ground state is in some doubt; see the notes after the results.", "structure": {"cell": {"a": 9.521, "c": 11.064}, "sites": [["Y", "18f", 0.0407, 0.2664, 0.2065], ["In", "3a", 0, 0, 0], ["In", "3b", 0, 0, 0.5], ["O", "18f", 0.0268, 0.2136, 0.4028], ["O", "18f", 0.0281, 0.1873, 0.8752]], "relaxed_in": "r²SCAN", "starting_structure": "a calculated one from the Alexandria database"}, "values": {"refractive_index_at_long_wavelengths": 1.9, "electronic_permittivity": 3.6, "refractive_index_at_589_nm": 1.93, "refractive_index_at_589_nm_by_polarisation": {"across c": 1.93, "along c": 1.92}, "birefringence_at_long_wavelengths": 0.006, "birefringence_at_589_nm": 0.006, "abbe_number": 43, "onset_of_direct_absorption_at_1_per_μm_eV": 5.44, "onset_above_band_gap_eV": 0.24, "onset_of_direct_absorption_at_10_per_μm_eV": 6.28, "direct_absorption_at_589_nm_per_μm": 0, "efficiency_of_an_ideal_solar_cell_0.5_μm_thick_by_direct_absorption_percent": 0.0}, "ground_state": {"method": "r²SCAN", "program": "dft", "energy_above_hull_meV_per_atom": 9, "magnetic_order": "none"}, "notes_on_the_results": {"notes": ["Every transition is moved up by 0.94 eV, which makes the least direct gap 5.37 eV, as in HSE06. The band gap in HSE06 is 5.20 eV, and without phonons nothing is absorbed between the two.", "The transition across r²SCAN's least direct gap, at Γ, is forbidden or nearly so: its Kane energy 2|p|²/m is under 0.01 eV. The first transition at that point whose mean Kane energy is 1 eV or more lies 0.07 eV higher.", "Some polarisation reaches 1 per μm at 5.43 eV, and at 5.72 eV all of them do, a spread of 0.29 eV. By axis, it is first reached at 5.43 eV across c and 5.72 eV along c.", "Up to 12 eV, the mean ε₂, smoothed, has a peak of 5.8 at 8.4 eV.", "The onsets share the error of HSE06's gap. In our tests on crystals other than halides to which it gave 4 to 6 eV, HSE06 missed 14 measured band gaps by 0.4 eV on average, nearly always too narrow, and 28 edges of absorption by as much, either way.", "The remaining notes are on the crystal's structure and ground state.", "Learned potentials relaxed some other structures of this formula and put them higher, and DFT didn't calculate them, so one may still be lower."]}, "run_times": {"this_property": ["HSE06 single point with band energies (20 atoms, 3×3×3 k-mesh, bands at 2 k-points): 47 s on 16 vCPUs (AMD EPYC).", "r²SCAN single point with independent-particle optics, 2 runs (20 atoms, 54 k-points): 22 s (1 k-point for the optics, 66 empty bands) and 11 min (92 empty bands) on 4 vCPUs (AMD EPYC).", "Together these used 57 vCPU-minutes."]}}